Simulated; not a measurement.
{"series": "Ions by the loss of tBu from Ga(tBu)ₙ, in the gas", "what_changes": "the number of tBu ligands, n", "about": "These values are gathered from the members' own records, and the series may have further members that aren't given here. A pair of members is compared in the methods that have both. The methods disagree on it if two put it in opposite orders, each by more than any stated margin, and it's otherwise too close to tell if one is within that margin. Signs are counted likewise. A percentage is null where the mean size is within the margin. Agreement between methods doesn't show that they're right.", "quantities": [{"quantity": "the threshold at 0 K of dissociative attachment, with the electron on what is lost, in eV", "methods_and_checks": ["A threshold is the least energy that an electron has to bring for the parts at rest, with no barrier or resonance calculated, and a negative one means that the step gives out energy. Single points in PySCF, in a triple-zeta basis with diffuse functions (quadruple zeta for CCSD(T)), on ωB97X-D3(BJ) structures, with a shared spin–orbit shift and, unless the value is vertical, zero-point energy. A member may never have been made. Each ion has the lowest form that any start reached. Other isomers weren't searched for, and may lie lower. Thresholds of attachment aren't checked against measurements."], "members": [{"member": "e⁻ + Ga(tBu) → Ga + tBu⁻", "ωB97M-V": 2.26, "PBE0-D3(BJ)": 2.28, "r²SCAN-D4": 2.15, "B2GP-PLYP-D3(BJ)": 2.35, "CCSD(T)": 2.24}, {"member": "e⁻ + Ga(tBu)2 → Ga(tBu) + tBu⁻", "ωB97M-V": 1.09, "PBE0-D3(BJ)": 1.19, "r²SCAN-D4": 1.19, "B2GP-PLYP-D3(BJ)": 1.16}, {"member": "e⁻ + Ga(tBu)3 → Ga(tBu)2 + tBu⁻", "ωB97M-V": 2.7, "PBE0-D3(BJ)": 2.6, "r²SCAN-D4": 2.42, "B2GP-PLYP-D3(BJ)": 2.71}], "agreement": {"margin": 0.05, "all methods": {"on_each_member's_sign": {"agree": 3, "disagree": 0}, "on_each_pair's_order": {"agree": 3, "disagree": 0}}, "PBE0-D3(BJ) against ωB97M-V": {"on_each_member's_sign": {"agree": 3, "disagree": 0}, "on_each_pair's_order": {"agree": 3, "disagree": 0}, "mean_difference": 0.00667, "mean_absolute_difference_as_percent_of_the_mean_size": 3.6, "mean_absolute_difference_in_changes_between_members_as_percent_of_their_mean_size": 12.4}, "r²SCAN-D4 against ωB97M-V": {"on_each_member's_sign": {"agree": 3, "disagree": 0}, "on_each_pair's_order": {"agree": 3, "disagree": 0}, "mean_difference": -0.0967, "mean_absolute_difference_as_percent_of_the_mean_size": 8.1, "mean_absolute_difference_in_changes_between_members_as_percent_of_their_mean_size": 23.6}, "B2GP-PLYP-D3(BJ) against ωB97M-V": {"on_each_member's_sign": {"agree": 3, "disagree": 0}, "on_each_pair's_order": {"agree": 3, "disagree": 0}, "mean_difference": 0.0567, "mean_absolute_difference_as_percent_of_the_mean_size": 2.8, "mean_absolute_difference_in_changes_between_members_as_percent_of_their_mean_size": 5.0}}}, {"quantity": "the threshold at 0 K of dissociative ionisation, in eV", "methods_and_checks": ["A threshold is the least energy that an electron has to bring for the parts at rest, with no barrier or resonance calculated, and a negative one means that the step gives out energy. Single points in PySCF, in a triple-zeta basis with diffuse functions (quadruple zeta for CCSD(T)), on ωB97X-D3(BJ) structures, with a shared spin–orbit shift and, unless the value is vertical, zero-point energy. A member may never have been made. Each ion has the lowest form that any start reached. Other isomers weren't searched for, and may lie lower. The check that follows covers only the members that are marked as within it. On 16 measured thresholds of dissociative ionisation (of halomethanes, three hydrides and three carbonyls), ωB97M-V is off by a mean of 0.25 eV (2.1%), which passes the limit of 3% that was set beforehand, as do its trends."], "members": [{"member": "e⁻ + Ga(tBu) → Ga⁺ + tBu + 2 e⁻", "ωB97M-V": 8.04, "PBE0-D3(BJ)": 8.07, "r²SCAN-D4": 8.08, "B2GP-PLYP-D3(BJ)": 8.15, "CCSD(T)": 8.2}, {"member": "e⁻ + Ga(tBu)2 → Ga(tBu)⁺ + tBu + 2 e⁻", "ωB97M-V": 7.74, "PBE0-D3(BJ)": 7.61, "r²SCAN-D4": 7.6, "B2GP-PLYP-D3(BJ)": 7.8}, {"member": "e⁻ + Ga(tBu)3 → Ga(tBu)2⁺ + tBu + 2 e⁻", "ωB97M-V": 8.12, "PBE0-D3(BJ)": 7.87, "r²SCAN-D4": 7.79, "B2GP-PLYP-D3(BJ)": 8.08}], "agreement": {"margin": 0.05, "all methods": {"on_each_member's_sign": {"agree": 3, "disagree": 0}, "on_each_pair's_order": {"agree": 2, "disagree": 1}}, "PBE0-D3(BJ) against ωB97M-V": {"on_each_member's_sign": {"agree": 3, "disagree": 0}, "on_each_pair's_order": {"agree": 2, "disagree": 1}, "mean_difference": -0.117, "mean_absolute_difference_as_percent_of_the_mean_size": 1.7, "mean_absolute_difference_in_changes_between_members_as_percent_of_their_mean_size": 73.7}, "r²SCAN-D4 against ωB97M-V": {"on_each_member's_sign": {"agree": 3, "disagree": 0}, "on_each_pair's_order": {"agree": 2, "disagree": 1}, "mean_difference": -0.143, "mean_absolute_difference_as_percent_of_the_mean_size": 2.1, "mean_absolute_difference_in_changes_between_members_as_percent_of_their_mean_size": 97.4}, "B2GP-PLYP-D3(BJ) against ωB97M-V": {"on_each_member's_sign": {"agree": 3, "disagree": 0}, "on_each_pair's_order": {"agree": 2, "disagree": 1}, "mean_difference": 0.0433, "mean_absolute_difference_as_percent_of_the_mean_size": 0.9, "mean_absolute_difference_in_changes_between_members_as_percent_of_their_mean_size": 39.5}}}, {"quantity": "the threshold at 0 K of dissociative attachment, with the electron on what remains, in eV", "methods_and_checks": ["A threshold is the least energy that an electron has to bring for the parts at rest, with no barrier or resonance calculated, and a negative one means that the step gives out energy. Single points in PySCF, in a triple-zeta basis with diffuse functions (quadruple zeta for CCSD(T)), on ωB97X-D3(BJ) structures, with a shared spin–orbit shift and, unless the value is vertical, zero-point energy. A member may never have been made. Each ion has the lowest form that any start reached. Other isomers weren't searched for, and may lie lower. Thresholds of attachment aren't checked against measurements."], "members": [{"member": "e⁻ + Ga(tBu) → Ga⁻ + tBu", "note": "One determinant may give only part of the spin–orbit lowering of the free Ga⁻, so thresholds that produce it may be too high.", "ωB97M-V": 1.95, "PBE0-D3(BJ)": 1.7, "r²SCAN-D4": 1.5, "B2GP-PLYP-D3(BJ)": 2.03, "CCSD(T)": 1.98}, {"member": "e⁻ + Ga(tBu)3 → Ga(tBu)2⁻ + tBu", "ωB97M-V": 1.37, "PBE0-D3(BJ)": 1.27, "r²SCAN-D4": 1.11, "B2GP-PLYP-D3(BJ)": 1.44}], "agreement": {"margin": 0.05, "all methods": {"on_each_member's_sign": {"agree": 2, "disagree": 0}, "on_each_pair's_order": {"agree": 1, "disagree": 0}}, "PBE0-D3(BJ) against ωB97M-V": {"on_each_member's_sign": {"agree": 2, "disagree": 0}, "on_each_pair's_order": {"agree": 1, "disagree": 0}, "mean_difference": -0.175, "mean_absolute_difference_as_percent_of_the_mean_size": 10.5, "mean_absolute_difference_in_changes_between_members_as_percent_of_their_mean_size": 25.9}, "r²SCAN-D4 against ωB97M-V": {"on_each_member's_sign": {"agree": 2, "disagree": 0}, "on_each_pair's_order": {"agree": 1, "disagree": 0}, "mean_difference": -0.355, "mean_absolute_difference_as_percent_of_the_mean_size": 21.4, "mean_absolute_difference_in_changes_between_members_as_percent_of_their_mean_size": 32.8}, "B2GP-PLYP-D3(BJ) against ωB97M-V": {"on_each_member's_sign": {"agree": 2, "disagree": 0}, "on_each_pair's_order": {"agree": 1, "disagree": 0}, "mean_difference": 0.075, "mean_absolute_difference_as_percent_of_the_mean_size": 4.5, "mean_absolute_difference_in_changes_between_members_as_percent_of_their_mean_size": 1.7}}}]}